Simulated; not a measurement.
{"formula": "MgPtZn4", "space_group": "F-43m", "property": "electric field gradients and quadrupole couplings", "method": {"name": "r²SCAN", "program": "dft", "known_error": "In our tests on 74 crystals, 83 quadrupole couplings of various elements lay typically 10% from the measured ones, and within 25% four times in five, though small ones can be far off."}, "notes": ["The gradients are for atoms at rest. Vzz is the tensor's principal value of largest size. A coupling is the size of eQVzz/h, for the isotope's tabulated quadrupole moment Q (Stone, IAEA, INDC(NDS)-0833, 2021).", "Spin–orbit coupling is left out, which can move the gradients at and beside Pt. In our tests it moved some heavy elements' by next to nothing, and Bi's in Bi₂Se₃ by over half."], "structure": {"cell": {"a": 6.993}, "sites": [["Mg", "4a", 0, 0, 0], ["Pt", "4c", 0.25, 0.25, 0.25], ["Zn", "16e", 0.6247, 0.6247, 0.6247]], "relaxed_in": "r²SCAN", "starting_structure": "a calculated one from the Alexandria database"}, "values": {"sites": {"Mg": {"Vzz_1e21_V_per_m2": 0.0}, "Pt": {"Vzz_1e21_V_per_m2": 0.0}, "Zn": {"Vzz_1e21_V_per_m2": -2.66, "asymmetry": 0.0, "Vzz_axis": "along ⟨111⟩", "isotope": "67Zn", "quadrupole_coupling_size_MHz": 7.86, "highest_NQR_line_MHz": 2.36}}}, "ground_state": {"method": "r²SCAN", "program": "dft", "energy_above_hull_meV_per_atom": 34, "magnetic_order": "none"}, "notes_on_the_results": {"notes": ["Among the atoms of Zn, Vzz lies along 4 different directions."]}, "run_times": {"this_property": ["r²SCAN single point with electric field gradients, 2 runs (6 atoms): 15 s (13×13×13 k-mesh) and 29 s (17×17×17 k-mesh) on 4 vCPUs (AMD EPYC)."]}}